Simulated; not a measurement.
{"formula": "Rh2SnSi", "space_group": "P2_1/c", "property": "Mössbauer parameters", "of": {"nucleus": "119Sn"}, "method": {"name": "r²SCAN", "program": "dft", "known_error": "In our tests its isomer shifts missed 27 measured ones by 0.12 mm/s on average, and its splittings were typically a quarter off, and too large for tin(II)."}, "notes": ["The parameters are for atoms at rest. Velocities are for the γ ray of 23.87 keV. The splitting has the sign of eQVzz, for the excited level's tabulated quadrupole moment Q of −132 mb (Stone, IAEA, INDC(NDS)-0833, 2021).", "The isomer shift is against CaSnO₃ or SnO₂, from the density at the nucleus by a straight line that is fitted to the measured shifts of 27 sites. How well it ranks similar crystals hasn't been tested.", "Spin–orbit coupling is left out, which can move the gradients at and beside Sn. In our tests it moved some heavy elements' by next to nothing, and Bi's in Bi₂Se₃ by over half.", "Where the asymmetry is near 1, the signs and Vzz's axis say little."], "structure": {"cell": {"a": 7.162, "b": 6.35, "c": 5.648, "beta": 90.12}, "sites": [["Rh", "4e", 0.0912, 0.2072, 0.0069], ["Rh", "4e", 0.3199, 0.7152, 0.4876], ["Sn", "4e", 0.3829, 0.102, 0.291], ["Si", "4e", 0.1131, 0.5533, 0.1925]], "relaxed_in": "r²SCAN", "starting_structure": "a guess, made by putting other elements into another crystal's structure, and relaxing or resizing it with learned potentials"}, "values": {"sites": {"Sn": {"isomer_shift_mm_per_s": 1.74, "quadrupole_splitting_mm_per_s": 0.95, "Vzz_1e21_V_per_m2": -10.1, "asymmetry": 0.91, "Vzz_axis": "at 54° to its shortest bond (to Rh)"}}}, "ground_state": {"method": "r²SCAN", "program": "dft", "energy_above_hull_meV_per_atom": 0, "magnetic_order": "none"}, "notes_on_the_results": {"notes": ["By Löwdin's projections, Sn's valence shell holds 1.38 s and 2.53 p electrons, of which the p orbital along the axis of Vzz holds 0.91 electrons, and the two across it 0.81 each on average. These counts move charge from anions to cations, so they compare only between sites with like neighbours, and to about 0.03 electron. In our tests an imbalance of under 0.2 electron followed the gradient poorly. In a few test crystals an s electron was worth about +3.6 mm/s of shift, and a p electron −0.4."]}, "run_times": {"this_property": ["r²SCAN single point with electric field gradients, 2 runs (16 atoms): 23 s (360 k-points) and 40 s (720 k-points) on 16 vCPUs (Intel Xeon).", "r²SCAN single point (16 atoms, 360 k-points): 25 s on 16 vCPUs (Intel Xeon).", "Together these used 23 vCPU-minutes."]}}